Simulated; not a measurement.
{"formula": "Co3TeO8", "space_group": "P6_3mc", "property": "spontaneous polarisation and its reversal", "method": {"name": "r²SCAN+U (U = 2.3 eV on Co), with a search for a non-polar structure from which the Berry phase could be followed, at 0 K", "program": "The DFT code, with our own scripts for that search", "known_error": "The error of these figures isn't known, since our tests against measurement counted no such run."}, "notes": ["Of five far references that were found, DFT was given only the two that a learned potential, PET-OMat, chose after relaxing each itself. No value here is the potential's.", "References were sought only in the crystal's primitive cell. An antipolar order that needs a larger cell wasn't tried, and could lie far lower, even below the crystal.", "The search can miss a real ferroelectric, as in our tests it did NaNO₂, which reverses by turning its groups.", "The values leave out spin–orbit coupling.", "The remaining notes are on the crystal's structure and ground state.", "r²SCAN+U can choose the wrong magnetic order, or give one to a crystal that really has none."], "caution": "Some of these results are doubtful; see the notes after them.", "structure": {"cell": {"a": 5.641, "c": 8.897}, "sites": [["Co", "6c", 0.1702, 0.8298, 0], ["Te", "2b", "1/3", "2/3", 0.2766], ["O", "2a", 0, 0, 0.0889], ["O", "2b", "1/3", "2/3", 0.896], ["O", "6c", 0.1628, 0.8372, 0.3804], ["O", "6c", 0.4833, 0.5167, 0.1238]], "relaxed_in": "r²SCAN+U (U = 2.3 eV on Co)", "starting_structure": "a calculated one from the Alexandria database"}, "values": {"spontaneous_polarisation_μC_per_cm2": null, "switching_barrier_upper_bound_meV_per_atom": null, "polar_well_depth_upper_bound_meV_per_atom": null, "ideal_switching_field_upper_bound_MV_per_cm": null}, "ground_state": {"method": "r²SCAN+U", "program": "dft", "energy_above_hull_meV_per_atom": 88, "magnetic_order": "ferromagnetic", "kind_of_order_is_decided_in_this_method": false}, "notes_on_the_results": {"notes": ["This run failed a check, so its figures are only in these notes, as calculated, and aren't given as values. The non-polar structure that was found is so distant that, without a firm path to it, it says little of the polar well.", "No polarisation or barrier is given. The reference is a non-polar structure halfway to the reversed crystal, but it came out with no gap, or one under 0.15 eV, which in a magnet may be a failing of the calculation. Each atom is taken straight to a nearby place of its kind in the reversed copy, so routes on which a group turns far, and most on which layers slide, aren't tried.", "Relaxed with its symmetry held, the reference has space group P6_322, and came out 597 meV per atom above the crystal.", "With its own axes and origin, it has a = 6.515 Å and c = 10.496 Å, with Co at 6g (0.2833, 0, 0), Te at 2c (1/3, 2/3, 0.25), O at 2a (0, 0, 0), O at 2d (1/3, 2/3, 0.75) and O at 12i (0.08, 0.4301, 0.1493).", "The reference lies so high that it says little of how firmly the crystal is polar, and no depth is given for the polar well.", "The search found only far references, which take a large shear, or a shift of over 1.2 Å for some atom or 0.56 Å as a root mean square. A real crystal may well not switch by so long a route.", "The remaining notes are on the crystal's structure and ground state.", "Learned potentials relaxed some other structures of this formula and put them higher, and DFT didn't calculate them, so one may still be lower.", "The magnetic order is undecided, since the lowest states are too close to rank with confidence.", "Where the moments lie on non-metals, the gap in r²SCAN+U can be far narrower than a hybrid functional's."]}, "run_times": {"this_property": ["The learned potential PET-OMat, screening of polarisation-switching paths (24 atoms, 5 paths): 47 s on 4 vCPUs (AMD EPYC).", "r²SCAN+U relaxation, 5 runs (24 atoms, spin-polarised): from 47 s (96 k-points, 8 steps) to 1.7 min (144 k-points, 7 steps) on 16 vCPUs (AMD EPYC), summing to 7.1 min.", "r²SCAN+U relaxation, with its SCF unconverged (24 atoms, 75 k-points, spin-polarised): 95 s on 16 vCPUs (AMD EPYC).", "r²SCAN+U relaxation, unconverged (24 atoms, 75 k-points, spin-polarised, 30 steps): 57 min on 16 vCPUs (AMD EPYC).", "r²SCAN+U single point (24 atoms, 192 k-points, spin-polarised): 47 s on 16 vCPUs (AMD EPYC).", "Together these used 18 vCPU-hours."]}}